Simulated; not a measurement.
{"formula": "CaY3Mn4Si4", "space_group": "P4mm", "property": "magnetic ground state among collinear orders", "method": {"name": "r²SCAN", "program": "dft", "known_error": "On metals of V to Ni other than oxides and halides in our tests, it told rightly whether a magnet has a net moment or is an antiferromagnet in 82 of 96, made strong magnets' net moments 14% too large on average, and gave moments to 13 of 22 that have no magnetic order. Its competing phases and elements may have used any of our builds. Put on one zero, their energies agreed within 0.13 meV per atom in nine of ten, but about one magnetic run in fifty ended in another state."}, "notes": ["The moments are spins alone, and a site's is that within a sphere whose radius is about 0.4 of its atom's shortest bond.", "A label such as Mn1 counts that element's sites, in the structure's order.", "Plain r²SCAN's moments in the antiferromagnetic metals that we tested were about right where the measured ones are large, but 1 to 2 μB too high where those are about 2 μB or less. Plain r²SCAN also gives moments, small or large, to many metals that have no magnetic order.", "r²SCAN's large moments on Mn made several metals' volumes over 5% too large in our tests."], "caution": "Some of these results are doubtful; see the notes after them.", "values": {"magnetic_order": "antiferromagnetic", "kind_of_order_is_decided_in_this_method": true, "net_moment_μB_per_formula_unit": 0.0, "site_moments_μB": {"Mn1": [3.59, -3.59], "Mn2": [3.62, -3.62]}, "list_of_orders": [{"order": "the ground state's order (spins opposed in all of the Mn1–Mn1 pairs at 2.86 Å, all of the Mn2–Mn2 pairs at 2.86 Å, none of the Mn1–Mn2 pairs at 7.13 Å and none at 7.21 Å)", "energy_meV_per_magnetic_atom": -195}, {"order": "spins opposed in all of the Mn1–Mn1 pairs at 2.86 Å, all of the Mn2–Mn2 pairs at 2.86 Å, none of the Mn1–Mn2 pairs at 7.13 Å and all at 7.21 Å", "energy_meV_per_magnetic_atom": -181}, {"order": "spins opposed in none of the Mn1–Mn1 pairs at 2.86 Å, all of the Mn2–Mn2 pairs at 2.86 Å, half of the Mn1–Mn2 pairs at 7.13 Å and half at 7.21 Å", "energy_meV_per_magnetic_atom": -120}, {"order": "parallel spins", "energy_meV_per_magnetic_atom": 0}]}, "structure": {"cell": {"a": 4.051, "c": 14.335}, "sites": [["Ca", "1a", 0, 0, 0], ["Y", "1a", 0, 0, 0.503], ["Y", "1b", 0.5, 0.5, 0.1612], ["Y", "1b", 0.5, 0.5, 0.6568], ["Mn", "2c", 0.5, 0, 0.331], ["Mn", "2c", 0.5, 0, 0.8283], ["Si", "1a", 0, 0, 0.2217], ["Si", "1a", 0, 0, 0.7179], ["Si", "1b", 0.5, 0.5, 0.4405], ["Si", "1b", 0.5, 0.5, 0.935]], "relaxed_in": "r²SCAN", "starting_structure": "a calculated one, made by putting other elements into a structure from the Materials Project or the Crystallography Open Database and relaxing it with the learned potential PET-OMat"}, "ground_state": {"method": "r²SCAN", "program": "dft", "energy_above_hull_meV_per_atom": 22}, "notes_on_the_results": {"notes": ["By their coarse meshes of k-points, the list's energies can be several meV off.", "Spins are opposed in all of the Mn1–Mn1 pairs at 2.86 Å and in all of the Mn2–Mn2 pairs at 2.86 Å. The spins form alternating (100) layers, 2.0 Å apart.", "This is the lowest state found from 28 collinear starts. The list's distances and energies, per Mn, are from rougher runs with fewer k-points, on one structure close to the final one. With the two compared states relaxed and with the full k-points, this state lies 177 meV per Mn below parallel spins. The list leaves out further states, from −62 up."]}}